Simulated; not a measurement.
{"formula": "Al2Te5", "space_group": "C2/m", "property": "lattice thermal conductivity", "of": {"temperature_K": 300}, "method": {"name": "the phonons' Boltzmann equation with three-phonon, four-phonon and isotope scattering, and wave-like tunnelling between branches, on forces from r²SCAN+rVV10", "program": "The DFT code, phono3py 4.13 and FourPhonon 1.3, with our own scripts for the force constants", "known_error": "In our test of r²SCAN+rVV10 near 300 K on 14 crystals of layers or chains, and none of molecules, it was typically a factor of 1.4 from the measured value, and mostly too high."}, "notes": ["The conductivity is a mean over directions, for the perfect lattice as it is at 0 K, whether or not that survives to this temperature.", "The force constants were fitted to the forces in 206 randomly displaced supercells, with Born charges found by perturbation theory with r²SCAN.", "Across weak bonds the value is the least sure: in three layered crystals, other random supercells moved it by 11 to 24%, and the ratio of the best direction to the worst by up to 37%.", "The strongest bonds set the cubic forces' share, which says little of a loosely held atom.", "The carriers' medians are weighted by the heat that each mode carries, and that of the free path needn't be the product of the other two. These medians follow whichever modes still carry the heat, so more scattering can raise them.", "The carriers' speed along a direction is only its part that way, and the figures that name no direction are of the mean.", "Branches are counted from the lowest at each wavevector.", "The phonons' mesh has 1,710 wavevectors, and a listed mode's share of the heat is that of all its equivalent wavevectors together. The modes nearest Γ also stand for the longer waves that the mesh misses, so their shares, and those of the lowest frequencies, depend on the mesh.", "Tunnelling between branches is in the conductivity, and is left out of the shares of the heat and of the medians.", "The grains' walls are taken to scatter every phonon. The values by axis within one grain have the bulk crystal's tunnelling.", "An element's sites are numbered in the order in which the structure lists them.", "Wavevectors q are in the reciprocal axes of the conventional cell.", "The values leave out spin–orbit coupling.", "The remaining notes are on the crystal's structure and ground state.", "Without spin–orbit coupling, a narrow gap in r²SCAN+rVV10 of a compound of Sb, Te, Hg or Tl can be too wide as well as too narrow."], "values": {"conductivity_W_per_m_K": 3.1, "conductivity_by_axis_W_per_m_K": {"a": 0.76, "b": 6.9, "c": 1.2}, "principal_conductivities_W_per_m_K": [0.73, 1.7, 6.9], "isotopically_pure_conductivity_W_per_m_K": 3.2, "conductivity_in_100_nm_grains_W_per_m_K": 2.2, "conductivity_by_axis_within_one_100_nm_grain_W_per_m_K": {"a": 0.46, "b": 5.2, "c": 0.8}, "frequency_below_which_heat_is_carried_in_100_nm_grains_cm-1": {"50%": 49, "90%": 127}, "percent_of_heat_by_the_lowest_three_branches_in_100_nm_grains": 50, "lattice_thermal_diffusivity_mm2_per_s": 2.6, "isochoric_heat_capacity_MJ_per_m3_K": 1.2, "heat_carriers": {"median_free_path_nm": 21, "median_speed_km_per_s": 1.5, "median_lifetime_ps": 15, "percent_of_heat_capacity_that_carries_half_the_heat": 4.2}, "heat_carriers_along_the_best_direction": {"median_speed_km_per_s": 1.4, "median_lifetime_ps": 14, "percent_of_heat_capacity_that_carries_half_the_heat": 4.6}, "heat_carriers_along_the_worst_direction": {"median_speed_km_per_s": 0.86, "median_lifetime_ps": 38, "percent_of_heat_capacity_that_carries_half_the_heat": 0.31}, "frequency_below_which_heat_is_carried_cm-1": {"50%": 38, "90%": 105}, "percent_of_heat_by_frequency_cm-1": {"0 to 25": 31, "25 to 50": 31, "50 to 75": 17, "75 to 100": 11, "100 to 125": 3, "125 to 150": 2, "150 to 175": 0, "175 to 200": 0, "200 to 225": 0, "225 to 250": 0, "over 250": 5}, "percent_of_heat_by_branch": {"1": 15, "2": 22, "3": 24, "4": 6, "5": 7, "6": 4, "7 to 21": 22}, "modes_that_carry_the_most_heat": [{"branch": 3, "at": "q = (0, 1/19, 1/9)", "equivalent_wavevectors": 4, "frequency_cm-1": 20, "speed_km_per_s": 3.3, "lifetime_ps": 69, "percent_of_heat": 1.8}, {"branch": 3, "at": "q = (0, 1/19, 0)", "equivalent_wavevectors": 2, "frequency_cm-1": 16, "speed_km_per_s": 3.7, "lifetime_ps": 96, "percent_of_heat": 1.6}, {"branch": 3, "at": "q = (1/5, 1/19, 0)", "equivalent_wavevectors": 4, "frequency_cm-1": 20, "speed_km_per_s": 3.0, "lifetime_ps": 62, "percent_of_heat": 1.3}, {"branch": 3, "at": "q = (1/5, 1/19, −1/9)", "equivalent_wavevectors": 4, "frequency_cm-1": 19, "speed_km_per_s": 3.2, "lifetime_ps": 49, "percent_of_heat": 1.2}, {"branch": 2, "at": "q = (0, 0, 1/9)", "equivalent_wavevectors": 2, "frequency_cm-1": 9, "speed_km_per_s": 2.0, "lifetime_ps": 210, "percent_of_heat": 1.1}, {"branch": 3, "at": "q = (0, 0, 1/9)", "equivalent_wavevectors": 2, "frequency_cm-1": 12, "speed_km_per_s": 2.7, "lifetime_ps": 110, "percent_of_heat": 1.1}, {"branch": 3, "at": "q = (1/5, 0, −1/9)", "equivalent_wavevectors": 2, "frequency_cm-1": 11, "speed_km_per_s": 2.1, "lifetime_ps": 120, "percent_of_heat": 0.8}, {"branch": 3, "at": "q = (1/5, 1/19, −2/9)", "equivalent_wavevectors": 4, "frequency_cm-1": 24, "speed_km_per_s": 3.0, "lifetime_ps": 43, "percent_of_heat": 0.8}], "heat_capacity_weighted_anharmonic_linewidth_percent_of_frequency": 1.9, "cubic_forces_at_classical_thermal_displacements_percent_of_harmonic": 18, "four_phonon_percent_of_heat_carrying_phonons_scattering": 12, "tunnelling_percent_of_conductivity": 2}, "structure": {"cell": {"a": 13.705, "b": 4.168, "c": 9.945, "beta": 126.79}, "sites": [["Al", "4i", 0.3726, 0, 0.5972], ["Te", "2a", 0, 0, 0], ["Te", "4i", 0.182, 0, 0.607], ["Te", "4i", 0.4116, 0, 0.1242]], "relaxed_in": "r²SCAN+rVV10", "starting_structure": "a calculated one from the Materials Project"}, "ground_state": {"method": "r²SCAN+rVV10", "program": "dft", "energy_above_hull_meV_per_atom": 0, "magnetic_order": "none"}, "notes_on_the_results": {"notes": ["The direction of the lowest principal value lies 10° from a.", "The conductivity would be 16% higher without four-phonon scattering, and 8% lower in the relaxation-time approximation.", "Our own correction for the longest sound waves, which phono3py's mesh samples poorly, gives 7% of the conductivity.", "By the fitted force constants, the lowest optical mode at Γ is 47 cm⁻¹, moving the atoms mostly along b, with 92% of its kinetic energy on Te (41% on Te2 and 41% on Te1); and the lowest mode of the waves that double the cell, at q = (1, 0, 1/2), is 19 cm⁻¹, moving the atoms mostly along b, with 92% of its kinetic energy on Te (38% on Te2 and 32% on Te1). Under 40 cm⁻¹ the fit can be off by tens of cm⁻¹, and can hide a weak instability.", "A separate calculation of its harmonic spectrum, by frozen waves, found no imaginary mode at its own wavevectors."]}, "run_times": {"this_property": ["Drawing of randomly displaced supercells: 1 s on 4 vCPUs (AMD EPYC).", "r²SCAN+rVV10 single point, 134 runs: from 6 s (35 atoms, 6 k-points) to 20 s (35 atoms, 2×2×2 k-mesh) on 16 vCPUs (AMD EPYC), summing to 24 min.", "r²SCAN+rVV10 single point, 76 runs: from 12 s (21 atoms, 2×2×2 k-mesh) to 30 s (35 atoms, 4 k-points) on 4 vCPUs (AMD EPYC), summing to 23 min.", "r²SCAN DFPT permittivity and Born charges with their ground state (7 atoms, 81 k-points, 192-point k-mesh for the density and further k-points of its own for the field's response): 43 s on 16 vCPUs (AMD EPYC).", "phono3py and FourPhonon, phonon Boltzmann transport with three-phonon scattering and randomly sampled four-phonon processes, after a fit of force constants to given forces (7 atoms, 1,710 three-phonon q-points): 6.3 min on 16 vCPUs (AMD EPYC).", "Together these used 9.8 vCPU-hours."]}}